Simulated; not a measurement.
{"formula": "CsYMnI6", "space_group": "P312", "property": "band gap", "method": {"name": "HSE06, without phonons or spin–orbit coupling, but for the values that name the coupling", "program": "dft", "known_error": "We have no test on such magnets, and in our tests on 44 magnetic insulators of 3d metals HSE06 missed the measured gap by 0.7 eV on average."}, "notes": ["The least direct gap is taken within one spin.", "HSE06's band edges were sought on its k-mesh, at points where the ground state's bands lie at or near their edges, and where its own levels pointed to a narrower gap. So a place that symmetry doesn't fix is usually taken from those bands, and is only rough.", "Excitations within a partly filled d shell can absorb light far below this gap.", "That is with the moments along c, and is only an estimate, since a magnet's band edges may be other states in the two methods.", "Coordinates of k are in the reciprocal axes of the conventional cell.", "The remaining notes are on the crystal's structure and ground state.", "r²SCAN+U+rVV10 can choose the wrong magnetic order, or give one to a crystal that really has none."], "caution": "The crystal's structure or ground state is in some doubt; see the notes after the results.", "structure": {"cell": {"a": 7.594, "c": 8.597}, "sites": [["Cs", "1a", 0, 0, 0], ["Y", "1d", "1/3", "2/3", 0.5], ["Mn", "1f", "2/3", "1/3", 0.5], ["I", "6l", 0.3677, 0.0101, 0.3004]], "relaxed_in": "r²SCAN+U+rVV10 (U = 1.7 eV on Mn)", "starting_structure": "a calculated one from the Alexandria database"}, "values": {"band_gap_eV": 3.86, "gap_type": "indirect, but nearly direct", "valence_top_at": "near k = (0, 0, 0.16)", "conduction_bottom_at": "Γ", "least_direct_gap_eV": 3.87, "least_direct_gap_at": "Γ", "band_gap_with_spin_orbit_eV": 3.64, "sizes_of_the_largest_moments_within_atomic_spheres_μB": {"Mn": 4.63}}, "ground_state": {"method": "r²SCAN+U+rVV10", "program": "dft", "energy_above_hull_meV_per_atom": 51, "band_gap_eV": 3.21, "band_gap_with_spin_orbit_eV": 2.99, "magnetic_order": "ferromagnetic", "kind_of_order_is_decided_in_this_method": false}, "notes_on_the_results": {"notes": ["At their nearest, the two edges' k-points lie 0.11 Å⁻¹ apart.", "Both edges belong to the majority spin.", "The gap with spin–orbit coupling is HSE06's, less the 0.22 eV that the coupling takes from the gap in r²SCAN+U+rVV10 on this structure.", "The remaining notes are on the crystal's structure and ground state.", "The magnetic order is undecided, since the lowest states are too close to rank with confidence. The spins lie 7.6 Å or more apart and hardly couple, so they would be paramagnetic at all but the lowest temperatures.", "The gap depends on the order: in r²SCAN+U+rVV10 and on the same k-points, another state, with opposed spins and no net moment, has a gap that is 0.13 eV wider."]}, "run_times": {"this_property": ["HSE06 single point with band energies (9 atoms, 3×3×3 k-mesh, bands at 6 k-points, spin-polarised): 89 s on 16 vCPUs (Intel Xeon)."]}}